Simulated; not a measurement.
{"compound": "Ta2I10", "formula": "I10Ta2", "g_per_mol": 1630.9, "ligands_with_charges_guessed_from_their_bond_lengths": {"I": "[I-], bound 8 by 1 I, 2 by 1 I to 2 metal atoms in the start"}, "crystal": "This packing is hypothetical. The start is the measured structure of Nb2I10 (Krebs and Sinram, 1980, Zeitschrift fuer Naturforschung, Teil B. Anorganische Chemie, Organische Chemie (33,1978-41,1986) 35 12; COD 7221145), with its Nb replaced by Ta. A real crystal of the compound, if there is one, may pack or join in another way, which would probably make it less volatile. As it's used here, it's in P-1 and is made of molecules, with 1 I10Ta2 in a primitive cell.", "method": "Plane-wave PAW DFT in VASP 6.6.1, at 520 eV, without spin–orbit coupling. rev-vdW-DF2 relaxed the crystal, with its cell and in its starting symmetry unless a mode at Γ proved clearly unstable, and the free molecule. r²SCAN-D4, r²SCAN+rVV10 and, in all but the dearest crystals, PBE0-D4 are single points on those structures. The compound is taken to stay this crystal and to evaporate whole: melting, other crystal forms, the loss of a ligand and decomposition weren't calculated, so a value doesn't show that it can be sublimed. Each molecule is in a cube that keeps it over 9 Å from its images, with a dipole correction. The crystal's k-mesh is 3×2×2 for its energies, in a primitive cell of 7.0×7.6×10.4 Å. PBE0's exact exchange is cut off at 7 Å in both phases. No other size of molecule was tried in the vapour. Every method shares rev-vdW-DF2's harmonic vibrations. The crystal has no thermal expansion or disorder, which overstates the entropy of sublimation and the pressure. The gas is ideal, with one conformer and any mirror image. Above its melting point the real pressure is the liquid's, which is lower. The vibrations come from finite differences, of 0.015 Å in the gas and 0.015 Å in the crystal, in a cell of 72 atoms at one k-point, with Phonopy and no dipole–dipole correction. Imaginary modes count as real, and none as under 8 cm⁻¹.", "known_errors": ["In a check against measurements, rev-vdW-DF2 met our marks for enthalpies and temperatures, but missed our mark for changes between like compounds. They're mostly halides, carbonyls, cyclopentadienyls and β-diketonates, with no amide or alkoxide. Some vibrations, single points and gases' shapes were redone after its first scores.", "On 69 measured crystals the enthalpy's mean error was 13% in rev-vdW-DF2, 13% in r²SCAN-D4, 19% in r²SCAN+rVV10 and 11% in PBE0-D4, with biases of +8%, +3%, +17% and +3%. Part of that is the measurements', as two of one compound differ by 13% on average, in the 39 that have several. In rev-vdW-DF2 the change between 92 like pairs was off by 14 kJ/mol (81% of its mean size), with the right sign in 40 of the 53 changes of 10 kJ/mol or more.", "On 29, the kelvins at which a measured pressure is reached were off by 8%, 12%, 8% and 12%, in that order of methods, and the pressures by a mean 1.0, 1.6, 1.0 and 1.7 powers of ten. For the 16 metal-organics, hypothetical packings included, log10 of the calculated pressure over the measured one averaged +1.2, +1.9, +0.1 and +2.4, and 9 M(acac)3's entropies of sublimation were 12 to 20% too high, which r²SCAN+rVV10's high enthalpies offset.", "Hypothetical packings were off by 24% in 25 enthalpies and 15% in 6 temperatures, in rev-vdW-DF2. The worst temperature, ZrBr4's, was off by -44%.", "A second DFT program, our DFT code, repeated 44 early crystals' static energies on the same structures. It differed by a mean 1.5% in r²SCAN+rVV10, but was always lower in rev-vdW-DF2: by 4 to 7% for compounds with carbon, and by up to 18% for halides.", "In small crystals, 680 eV (six tested) or finer grids (five) moved the static energies by 0.6% at most. Another 3 Å on the least vacuum and the mesh's least repeat (eleven) moved them by up to 0.3%, or 2% in SbI3. A larger cell for the vibrations moved six crystals' entropies by up to 1.6%, and their lowest optical modes by up to 7%, but in 39 whose first cell had forces of over 0.04 eV/Å it moved the entropy by up to 6%, and in 17 of those a low mode by 10 to 58%. ", "For a random 30 early molecules of over 35 atoms, a longer search of the gas's shapes, from another seed, gained at most 0.6 kJ/mol (0.3% of the static energy). "], "spin": {"net_unpaired_electrons": "0", "about": "No other spin was near it in its starting shape. The monomer's spin was chosen separately."}, "sublimation": [{"change": "Ta2I10, crystal → Ta2I10, gas", "static_energy_kJ_per_mol": {"rev-vdW-DF2": 211.5, "r²SCAN-D4": 150.4, "r²SCAN+rVV10": 189.2, "PBE0-D4": 218.9, "range": "68.5 kJ/mol, 36% of their mean size"}, "enthalpy_at_298_K_kJ_per_mol": {"rev-vdW-DF2": 206.5, "r²SCAN-D4": 145.4, "r²SCAN+rVV10": 184.2, "PBE0-D4": 213.9, "range": "68.5 kJ/mol, 37% of their mean size"}, "entropy_at_298_K_and_1_bar_J_per_mol_K": 228, "zero_point_change_kJ_per_mol": -1.6}, {"change": "1/2 Ta2I10, crystal → TaI5 (the monomer), gas", "static_energy_kJ_per_mol": {"rev-vdW-DF2": 141.0, "r²SCAN-D4": 99.8, "r²SCAN+rVV10": 125.0, "PBE0-D4": 145.3, "range": "45.5 kJ/mol, 36% of their mean size"}, "enthalpy_at_298_K_kJ_per_mol": {"rev-vdW-DF2": 136.1, "r²SCAN-D4": 94.9, "r²SCAN+rVV10": 120.1, "PBE0-D4": 140.4, "range": "45.5 kJ/mol, 37% of their mean size"}, "entropy_at_298_K_and_1_bar_J_per_mol_K": 201, "zero_point_change_kJ_per_mol": -1.4}], "vapour_pressure_over_the_crystal": {"°C": [25, 225, 275, 325], "K_at_which_it_is_133_Pa_(1_Torr)": {"rev-vdW-DF2": 536, "r²SCAN-D4": 371, "r²SCAN+rVV10": 472, "PBE0-D4": 554, "range": "183 K, 38% of their mean size"}, "share_of_the_molecules_there": {"Ta2I10": {"rev-vdW-DF2": 3.3e-06, "r²SCAN-D4": 1.8e-06, "r²SCAN+rVV10": 1.9e-06, "PBE0-D4": 2.9e-06}, "TaI5 (the monomer)": {"rev-vdW-DF2": 1.0, "r²SCAN-D4": 1.0, "r²SCAN+rVV10": 1.0, "PBE0-D4": 1.0}}}, "parts_of_the_first_static_energy_kJ_per_mol": {"parting_the_rigid_molecules_in_rev-vdW-DF2": 212.8, "their_relaxing_in_the_gas_in_rev-vdW-DF2": -1.3, "the_D4_term_of_r²SCAN-D4": 96.6, "the_D4_term_of_PBE0-D4": 231.0}, "in_rev-vdW-DF2": {"mean_bonds_Å": {"relaxed_crystal": {"Ta–I": 2.767}, "gas": {"Ta–I": 2.766}}, "crystal": {"density_g_per_cm3": 5.89, "short_contacts_between_molecules_Å": {"I···I": 3.93}, "lowest_optical_modes_at_Γ_cm-1": "28 34 35 38 42 43 46 51 55 55 60 64", "space_group": "P-1", "hall_symbol": "-P 1", "cell_Å_and_degrees": [7.024, 7.574, 10.364, 108.865, 91.238, 116.094], "fractional_sites": "Ta 0.1038 0.2196 0.2222; I 0.8743 0.3936 0.1504; I 0.3183 0.0055 0.2515; I 0.4582 0.5923 0.3362; I 0.9241 0.1870 0.4415; I 0.7532 0.8106 0.0456"}, "gas": {"Ta2I10": {"search": "The learned potential OrbMol-v2 relaxed 8 shaken starts, with any groups turned, and no other isomer tried. DFT relaxed the shape that it has in the crystal's start, and the potential's lowest. They ended within 0.3 kJ/mol.", "ligand_atoms_at_bonding_distance": "Ta has 6 I (×2)", "dipole_D": 0.0, "symmetry_within_0.3_Å": {"symmetry_number": 4}, "lowest_modes_cm-1": "22 24 25 26 42 42 47 50 57 60 66 72", "structure_Å": "Ta 0.747 -1.520 1.492; Ta -0.747 1.520 -1.492; I 0.231 0.392 3.345; I 1.108 -3.118 -0.670; I 3.237 -1.879 2.350; I -0.664 -3.361 2.793; I -1.108 3.118 0.670; I -3.237 1.879 -2.350; I -0.231 -0.392 -3.345; I 0.664 3.361 -2.793; I -1.734 -0.658 0.197; I 1.734 0.658 -0.197"}, "TaI5 (the monomer)": {"search": "The learned potential OrbMol-v2 relaxed 32 shaken starts, with its groups turned and its ligands swung about the metal. DFT relaxed the shape that it has in the crystal's start, and the potential's lowest. They ended within 0.3 kJ/mol.", "net_unpaired_electrons": 0, "ligand_atoms_at_bonding_distance": "Ta has 5 I", "dipole_D": 0.02, "symmetry_within_0.3_Å": {"symmetry_number": 6}, "lowest_modes_cm-1": "23 23 72 72 84 84 86 128 167 188 206 206", "structure_Å": "Ta 0.000 0.000 0.000; I -1.061 0.558 2.369; I 1.828 1.614 -1.049; I 1.959 -1.429 1.215; I -0.767 -2.173 -1.320; I -1.959 1.429 -1.215"}}}, "doubts": ["Some of these results are doubtful; see the notes after them."], "notes_on_the_results": {"doubts": ["One k-point may be too few for the crystal's vibrations (its gap is 1.1 eV, and their cell has forces of up to 0.15 eV/Å), so the entropy and its lowest modes are less sure."]}, "run_times": ["r²SCAN single point on a molecule, to choose its spin, in VASP, 8 runs (6 to 12 atoms): 48 to 372 s each on 16 vCPUs (AMD EPYC, Intel Xeon).", "rev-vdW-DF2 relaxation of a molecule in VASP, 4 runs (6 to 12 atoms): 187 to 601 s each on 16 vCPUs (AMD EPYC, Intel Xeon).", "rev-vdW-DF2 relaxation of a crystal and its cell in VASP (12 atoms): 188 s on 16 vCPUs (AMD EPYC).", "rev-vdW-DF2 force constants of a crystal by finite differences in VASP (72 atoms): 7,730 s on 16 vCPUs (Intel Xeon).", "phonons and free energies from the force constants, in Phonopy (12 atoms): 4 s on 4 vCPUs (AMD EPYC).", "single points on a crystal, up to r²SCAN+rVV10, in VASP (12 atoms): 116 s on 16 vCPUs (AMD EPYC).", "single points on a crystal, up to PBE0, in VASP (12 atoms): 1,251 s on 16 vCPUs (AMD EPYC).", "rev-vdW-DF2 single point on a molecule in its crystal's shape, in VASP (12 atoms): 82 s on 16 vCPUs (AMD EPYC).", "a search of a molecule's shapes, with the learned potential OrbMol-v2, 2 runs (6 to 12 atoms): 20 to 22 s each on 8 vCPUs (AMD EPYC).", "rev-vdW-DF2 force constants of a molecule by finite differences in VASP, 2 runs (6 to 12 atoms): 465 to 986 s each on 16 vCPUs (AMD EPYC).", "single points on a molecule, up to r²SCAN+rVV10, in VASP, 2 runs (6 to 12 atoms): 303 to 394 s each on 16 vCPUs (AMD EPYC).", "single points on a molecule, up to PBE0, in VASP, 2 runs (6 to 12 atoms): 88 to 274 s each on 16 vCPUs (AMD EPYC)."]}